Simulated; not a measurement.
{"step": "Mo(NH2)(PF3)* → Mo(PF3)* + NH2*", "face": "β-Mo₂N(001)", "about": "Part of a network of reactions for the thermal atomic layer deposition of Mo2N on itself. The slab was cut from the crystal at rev-vdW-DF2's lattice (a = 4.244, c = 7.987 Å), and is 10.3 Å thick, with its lowest 67% of atoms held and Mo and N outermost. In rev-vdW-DF2 it had the lowest surface energy of 12 endings with the film's own formula, of 8 low-index faces that aren't polar, each in its smallest cell. In rev-vdW-DF2's tests of this slab with Cl, CO and an adatom, a finer k-mesh than the energies' moved an energy of adsorption by up to 0.03 eV (1.3%), a wider cell (where the site was the same) by 0.01 eV (0.4%), and more held layers by 0.01 eV (0.6%), where the percentages are of those energies' mean size. In rev-vdW-DF2 3.5% of the bulk crystal's phonon modes are imaginary, down to 125i cm⁻¹, so it may distort, though this slab didn't. By that functional's static energies this ending would take up more N wherever the film is stable, so a lone fragment here binds to a face that would probably be partly covered. Vibrations are taken on a rigid slab, so by the reduced mass the stretch of a bond to one of its N, other than H's, can be a quarter or more too low. The film is taken to be this form of the crystal, though it may grow in another, or be amorphous.", "method": "Plane-wave PAW DFT in our DFT code. rev-vdW-DF2 made the structures and vibrations, from starts that learned potentials proposed, and r²SCAN+rVV10, optB88-vdW and RPBE are single points on those structures. optB88-vdW is close kin to rev-vdW-DF2, so their agreement shows little, and RPBE has no dispersion, so it binds large fragments too weakly. A star marks what is adsorbed. Each fragment is alone in its cell on a clean face, where a film that grows is crowded and rough. Energies are electronic, with no zero-point energy unless they say so. The slab is Mo72N36, with its lowest 72 atoms held, in a cell of 1.08 nm² by 27.5 Å, with a dipole correction. Its k-mesh is 2×2 shifted for structures and 3×3 shifted for energies, which are extrapolated from a Gaussian smearing of 0.2 eV. Each energy had a search for lower electronic states. rev-vdW-DF2's also tested for a magnet, and the other methods have spin only where it found one. Wavenumbers are with the slab held still, so by the reduced mass the stretch of a bond to one of its atoms is too low, by up to about half where that atom is much the lighter. Reactants and products are each at their lowest found, and apart, from runs that aren't among those timed here. Atoms count as bonded within 1.22 times the sum of their covalent radii plus 0.1 Å, and hollows of different stacking aren't told apart.", "search": "The learned potential PET-MAD began 18 scans and 40 guesses with the bonds half made, and refined the lowest, which it also tried at 24 other places. Another learned potential climbed from 32 copies of the lowest tops. A second search began from a low pose of Mo(NH2)(PF3)* that DFT had relaxed, and DFT also tried pulling that apart. DFT tried 3 of the lowest paths, and a lower one may exist. Moves between sites and conformers are taken to be faster than the step. One calculator jumped between all these structures, which is the likely cause of any warning on its trajectory's energy.", "known_errors": ["Against 15 barriers of small molecules on Ru, Rh, Ir and NiAl, derived from measurements (three are those of functionals that match molecular beams, one of them RPBE), the mean absolute error was 0.41 eV (46% of the mean size) in rev-vdW-DF2, 0.50 (55%) in r²SCAN+rVV10, 0.35 (39%) in optB88-vdW and 0.16 (18%) in RPBE. On average rev-vdW-DF2 put the 7 from the gas 0.56 eV (77%) too low, the 5 splittings on the surface 0.29 eV (31%) too low and the 3 recombinations 0.28 eV (22%) too high. In rev-vdW-DF2, 29 differences between them of over 0.2 eV (0.87 on average) were 58% off, and 86% had the right sign. So rev-vdW-DF2 missed our pass mark (0.2 eV and 25%, with differences under 50% off and 85% right in sign). RPBE met it. Trends between faces are barely tested. No measured case had a halogen, a precursor or a large ligand, or was on Mo or a silicide.", "In all 26 whole reactions that were checked against tabulated enthalpies (of metal halides, carbonyls and RuO₄), all four methods put the way from the gaseous precursor to the film too far uphill, by a mean 1.6 to 1.9 eV a molecule (47% to 57% of the mean size). Their spread doesn't show this error, and how it's shared among the steps is unknown.", "A random 162 steps were searched again on PET-MAD alone, about three times as hard and from another seed. In rev-vdW-DF2 its top was over 0.1 eV lower (about 14% of a typical barrier) in 24, and that much higher in 11. Only 10 of the lower ones were converged saddles that lead to the products, and those were at most 0.5 eV lower.", "As a test of the program alone, VASP made r²SCAN+rVV10 single points on the same structures for 1099 steps of smaller fragments without spin. Its barriers differed from our DFT code's by a mean 0.004 eV (0.6% of their mean size), and by at most 0.03."], "outcome": "On the lowest proposed path DFT couldn't converge this step's saddle, so the barrier is only an estimate, which may be too high or too low. The top is no stationary point: DFT relaxed it with its reacting coordinates held where PET-MAD's path was highest, and with springs on any other bond within the adsorbate that was about to part. ", "reaction_energy_eV": {"rev-vdW-DF2": 0.57, "r²SCAN+rVV10": 0.63, "optB88-vdW": 0.54, "RPBE": 0.7, "range": "0.16 eV, 26% of their mean size (0.09 eV without RPBE)", "signs": "agree"}, "in_rev-vdW-DF2": {"apart": {"Mo(NH2)(PF3)*": "Mo to 4 Mo; P to 1 Mo; N to 1 Mo", "Mo(PF3)*": "Mo to 5 Mo; P to 2 Mo; F to 1 Mo", "NH2*": "N to 2 Mo"}, "at_the_top": {"bonds_to_the_slab_Å": {"Mo1–N(s)": [2.15], "Mo1–Mo(s)": [2.33, 2.65, 3.43], "P3–Mo(s)": [2.52, 2.86, 2.9], "F5–Mo(s)": [2.29], "N6–Mo(s)": [2.04]}, "own_bonds_Å": {"Mo1–P3": 2.31, "F2–P3": 1.61, "Mo1–F4": 1.98, "P3–F4": 2.15, "P3–F5": 1.75, "N6–H7": 1.02, "N6–H8": 1.02}, "bader_charge_e": -0.81, "bader_charges_e": {"Mo1": 0.76, "F2": -0.79, "P3": 1.13, "F4": -0.66, "F5": -0.77, "N6": -1.18, "H7": 0.34, "H8": 0.36}, "work_function_eV": {"clean": 4.15, "with_it": 4.72}, "d_band_centre_of_the_bonded_atoms_when_clean_eV": -0.31, "largest_move_of_a_slab_atom_Å": 0.25, "wavenumbers_cm-1": "106i 28i 36 94 100 140 164 169 199 218 237 270 349 366 393 493 498 513 586 613 737 1492 3363 3455", "structure_Å": "Mo1 0.00 0.00 1.63; F2 2.73 1.36 3.01; P3 2.23 0.57 1.70; F4 1.08 -0.36 3.25; F5 3.22 -0.84 2.00; N6 -3.15 -0.78 1.75; H7 -3.19 0.16 2.15; H8 -3.65 -1.42 2.36; Mo(s) 0.56 -1.21 -0.29; N(s) -1.17 0.39 -0.13; Mo(s) 0.53 1.84 -0.21; Mo(s) -2.65 -1.23 -0.18; Mo(s) 3.41 1.67 -0.24; Mo(s) 3.47 -1.20 -0.25"}}, "notes": ["In rev-vdW-DF2, r²SCAN+rVV10, optB88-vdW, RPBE the top lies below the reactants or the products, so the barrier is only the rise to the higher of those."], "run_times": ["a search for a fragment's poses with the learned potential PET-MAD (116 atoms): 1,366 s on 16 vCPUs (AMD EPYC).", "a search for a step's saddles with the learned potential PET-MAD, 2 runs (116 atoms): 2,307 to 2,737 s each on 16 vCPUs (AMD EPYC, Intel Xeon).", "rev-vdW-DF2 search for a saddle and its ends in our DFT code, with the learned potential PET-MAD choosing the steps, 4 runs (116 atoms): 1,835 to 6,659 s each on 16 vCPUs (AMD EPYC, Intel Xeon).", "rev-vdW-DF2 relaxation of a slab in our DFT code (108 atoms): 56 s on 16 vCPUs (AMD EPYC).", "rev-vdW-DF2 single point on a slab in our DFT code, with a search for lower electronic states, 3 runs (108 to 116 atoms): 31 to 1,487 s each on 16 vCPUs (AMD EPYC, Intel Xeon).", "r²SCAN+rVV10 single point on a slab in our DFT code, with a search for lower electronic states, 2 runs (108 to 116 atoms): 227 to 307 s each on 16 vCPUs (AMD EPYC).", "optB88-vdW single point on a slab in our DFT code, with a search for lower electronic states, 2 runs (108 to 116 atoms): 92 to 95 s each on 16 vCPUs (AMD EPYC, Intel Xeon).", "RPBE single point on a slab in our DFT code, with a search for lower electronic states, 2 runs (108 to 116 atoms): 56 to 122 s each on 16 vCPUs (AMD EPYC, Intel Xeon).", "searches for saddles and their ends with a learned potential, and not DFT (116 atoms): 35 s on one shared H100.", "rev-vdW-DF2 force constants of an adsorbate by finite differences in our DFT code, 2 runs (116 atoms): 495 to 963 s each on 16 vCPUs (AMD EPYC, Intel Xeon)."]}